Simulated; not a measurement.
{"formula": "Ca2MgSb2", "space_group": "Cmc2_1", "property": "surface energy and band edges", "of": {"face": "(0 0 1)", "terminations": ["Ca, with Ca at 1.32 Å and Sb at 1.60 Å beneath it as cut", "Mg, with Sb at 0.74 Å beneath it as cut"]}, "method": {"name": "r²SCAN+rVV10 on a slab", "program": "dft"}, "notes": ["The slab's two sides differ, so its energy and stress are their means, and any pair of numbers is in the order of the terminations.", "The slab is bare and stoichiometric. A learned potential (PET-OMat) chose its cut.", "The values leave out spin–orbit coupling.", "The remaining notes are on the crystal's structure and ground state.", "Without spin–orbit coupling, a narrow gap in r²SCAN+rVV10 of a compound of Sb, Te, Hg or Tl can be too wide as well as too narrow.", "With spin–orbit coupling a gap in r²SCAN+rVV10 is usually too narrow, so it needn't be nearer the real one than the gap without."], "caution": "Some of these results are doubtful; see the notes after them.", "structure": {"cell": {"a": 4.631, "b": 17.309, "c": 7.39}, "sites": [["Ca", "4a", 0, 0.0254, 0], ["Ca", "4a", 0, 0.1987, 0.3209], ["Mg", "4a", 0, 0.4013, 0.1663], ["Sb", "4a", 0, 0.177, 0.767], ["Sb", "4a", 0, 0.4349, 0.7834]], "relaxed_in": "r²SCAN+rVV10", "starting_structure": "a calculated one from the Open Quantum Materials Database", "slab": {"atoms": 30, "thickness_A": 22.2, "surface_cell": {"a": 4.63, "b": 8.96, "gamma": 105.0}}}, "values": {"mean_surface_energy_J_per_m2": null, "ionisation_energy_eV": null, "electron_affinity_eV": null}, "ground_state": {"method": "r²SCAN+rVV10", "program": "dft", "energy_above_hull_meV_per_atom": 0, "magnetic_order": "none"}, "notes_on_the_results": {"notes": ["As cut, the slab seems to have an electric field inside, from a polar cut or from charge that passes between its sides, and it wasn't relaxed. Another termination of this face needn't have one. Such a field tilts a slab's levels, and makes its energy depend on its thickness. So its figures are unreliable, and none is given as a value.", "The cut breaks 7.5 Ca–Sb (3.20 to 3.32 Å) and 2.5 Mg–Sb (2.89 Å) bonds per nm², besides 5.0 Ca–Ca (3.80 to 3.82 Å) and 5.0 Ca–Mg (3.39 Å) contacts, for the two new faces together."], "on_the_method": {"known_error": "None applies, since it gives no value."}}, "run_times": {"this_property": ["The learned potential PET-OMat, first guess at the structure, which DFT may not use (10 atoms): 7 s on 4 vCPUs (Intel Xeon).", "The learned potential PET-OMat, screening and relaxations of candidate slabs, 4 runs (at most 128 atoms): from 46 s (1 face) to 7.2 min (13 faces) on 16 vCPUs (AMD EPYC), summing to 12 min.", "r²SCAN+rVV10 single point, 17 runs: from 10 s (20 atoms, 28 k-points, cell with vacuum) to 3.7 min (60 atoms, 42 k-points, cell with vacuum) on 16 vCPUs (AMD EPYC), summing to 18 min.", "r²SCAN+rVV10 single point, 6 runs: from 22 s (20 atoms, 12 k-points, cell with vacuum) to 32 s (10 atoms, 120 k-points) on 4 vCPUs (AMD EPYC), summing to 2.6 min.", "r²SCAN+rVV10 relaxation in a fixed cell, 6 runs (cell with vacuum): from 15 s (20 atoms, 15 k-points, 4 steps) to 74 s (80 atoms, 6 k-points, 6 steps) on 16 vCPUs (AMD EPYC), summing to 3.9 min.", "r²SCAN+rVV10 single point with band energies, 3 runs (cell with vacuum): from 53 s (30 atoms, 28 k-points, bands at 22 k-points) to 4.0 min (80 atoms, 8 k-points, bands at 14 k-points) on 16 vCPUs (AMD EPYC), summing to 5.8 min.", "r²SCAN+rVV10 single point with band energies, 2 runs (10 atoms, bands at 1 k-point): 13 s (48 k-points) and 16 s (80 k-points) on 4 vCPUs (AMD EPYC).", "HSE06 single point with band energies (10 atoms, 48 k-points, bands at 2 k-points): 37 s on 16 vCPUs (AMD EPYC).", "HSE06 single point, 3 runs (cell with vacuum): from 40 s (20 atoms, 12 k-points) to 2.3 min (50 atoms, 3 k-points) on 16 vCPUs (AMD EPYC), summing to 3.8 min.", "Together these used 12 vCPU-hours.", "These runs were for 6 cuts of its faces together."]}}